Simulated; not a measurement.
{"formula": "BaSi", "space_group": "Cmcm", "property": "electron–phonon coupling and superconductivity", "method": {"name": "Harmonic phonons and their coupling to the electrons by linear response in r²SCAN, without spin–orbit coupling, and then the isotropic Eliashberg equations, with an assumed μ* of 0.13, the conventional value (arXiv:cond-mat/9604124), which we take at the phonons' root mean square energy", "program": "dft", "known_error": "In our tests on 39 superconductors it gave 0.3 to 5.5 times the measured transition temperature, and typically 1.3 times, on 20 its λ was typically 1.5 times the value inferred from experiment, and a few metals that hardly superconduct, or don't, got transitions of up to 12 K."}, "notes": ["The mesh of phonons stands for a supercell 12 Å wide. The electrons' smearing of 0.4 eV, with which the phonons were calculated, can hide a weak charge-density wave. For the sums over the Fermi surface, the phonons and their coupling were interpolated onto a much denser mesh.", "A transition temperature of zero means that none was found down to 0.1 K."], "caution": "Some of these results are doubtful; see the notes after them.", "structure": {"cell": {"a": 5.063, "b": 12.053, "c": 4.146}, "sites": [["Ba", "4c", 0, 0.1392, 0.25], ["Si", "4c", 0, 0.4425, 0.25]], "relaxed_in": "r²SCAN", "starting_structure": "a measured one from the Crystallography Open Database"}, "values": {"electron_phonon_coupling_lambda": 0.16, "lambda_by_the_element_that_moves": {"Ba": 0.09, "Si": 0.07}, "three_lowest_branches_share_of_lambda_percent": 29, "most_strongly_coupled_share_of_the_zone_that_gives_half_of_lambda_percent": 11, "superconducting_temperature_K": 0.0, "superconducting_temperature_at_other_mu_star_K": {"0.10": 0, "0.16": 0}, "superconducting_temperature_anisotropic_K": 0.0, "sommerfeld_coefficient_with_phonon_enhancement_mJ_per_K2_per_mol_of_formula_units": 1.4, "states_of_both_spins_at_fermi_level_per_eV_per_atom": 0.26, "plasma_energy_eV": 1.7, "root_mean_square_fermi_speed_1e6_m_per_s": 0.36, "coupling_weighted_logarithmic_mean_phonon_energy_meV": 12, "coupling_weighted_root_mean_square_phonon_energy_meV": 19, "lambda_times_mean_square_phonon_energy_meV2": 58, "phonon_energy_below_which_half_of_lambda_lies_meV": 11, "highest_phonon_energy_meV": 41}, "ground_state": {"method": "r²SCAN", "program": "dft", "energy_above_hull_meV_per_atom": 0, "magnetic_order": "none"}, "notes_on_the_results": {"notes": ["With an eighth of the points on the mesh for the Fermi surface, λ comes out 2% lower. The full mesh's density of states is within 3% of the converged one. The phonons' own mesh wasn't refined. The phonons were calculated directly at none of the wavevectors that would double the primitive cell, so an instability there could be missed.", "The remaining notes are on the crystal's structure and ground state.", "Learned potentials relaxed some other structures of this formula and put them higher, and DFT didn't calculate them, so one may still be lower."]}, "run_times": {"this_property": ["r²SCAN single point (4 atoms, 80 k-points): 5 s on 4 vCPUs (AMD EPYC).", "r²SCAN relaxation (4 atoms, 336 k-points, 4 steps): 12 s on 4 vCPUs (AMD EPYC).", "r²SCAN relaxation (4 atoms, 1,760 k-points, 2 steps): 10 s on 16 vCPUs (AMD EPYC).", "r²SCAN DFPT electron–phonon coupling with its ground state, Boltzmann resistivity and Eliashberg equations (4 atoms, 405 k-points, 15-point q-mesh, 7,680-point fine k- and q-mesh): 23 min on 16 vCPUs (AMD EPYC).", "Together these used 6.1 vCPU-hours."]}}